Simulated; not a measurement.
{"formula": "HoCuS2", "space_group": "Pnma", "property": "point defect", "of": {"defect": "Cu on Ho's site"}, "method": {"name": "HSE06 supercell at one k-point, with the atoms held where r²SCAN left them after a search in PBEsol, and corrected for its size", "program": "VASP 6.6.1, with our DFT code for the band gap and the permittivities, and pydefect 0.10.1 for the correction"}, "notes": ["Charges from 0 to −4 were calculated, in a supercell of 64 atoms whose images lie 10.0 Å apart. There, at one mean-value k-point, away from Γ, VASP relaxed 16 defect structures with PBEsol, and then, with r²SCAN, the best at each charge that the defect held. A relaxation stops, often at its first step in the second functional, once it is predicted to gain under 4 meV more in the first or 8 meV in the second, and that gain is counted. One that runs out of steps may have up to 50 meV left. The size correction (after Kumagai and Oba) uses a static permittivity of 13.4 to 16.3 by axis.", "VASP then ran HSE06 on four of the defect's structures and on the perfect cell, with the atoms held. Those are the states that were stable in r²SCAN or might become so, with any other spin that lay lowest in PBEsol but that neither of the two could hold, and the hybrid hasn't tested any other charge. The valence-band top is the perfect cell's highest level, moved by r²SCAN's step from its k-point to the true top, and the gap of 2.6 eV is HSE06's by our DFT code. The 4f electrons of Ho are held in the core, so any band edge, level or trapping that they would bring is left out.", "Only the nearest neighbours are listed, so longer bonds may be left out.", "The remaining notes are on the crystal's structure and ground state.", "Ho is calculated as trivalent, with its 4f electrons held in the core, so their moment and levels are left out. Its PAW file is pslibrary's, regenerated with an added f projector that was set by agreement with VASP.", "r²SCAN puts Cu's and Ag's filled d levels too high, so such a compound's gap is typically 0.6 to 1.1 eV too narrow, and can close."], "caution": "Some of these results are doubtful; see the notes after them.", "values": {"host_band_gap_eV": 2.63, "stable_charges": [0, -1, -2], "further_charges_may_be_stable": true, "transition_levels": [{"charges": "0/-1", "above_valence_band_eV": null, "below_conduction_band_eV": null}, {"charges": "-1/-2", "above_valence_band_eV": 0.67, "below_conduction_band_eV": 1.96}]}, "structure": {"cell": {"a": 13.345, "b": 3.925, "c": 6.225}, "sites": [["Ho", "4c", 0.1342, 0.25, 0.0009], ["Cu", "4c", 0.4562, 0.25, 0.1225], ["S", "4c", 0.2965, 0.25, 0.258], ["S", "4c", 0.4606, 0.25, 0.7452]], "relaxed_in": "r²SCAN", "starting_structure": "a measured one from the Crystallography Open Database"}, "ground_state": {"method": "r²SCAN", "program": "our DFT code", "energy_above_hull_meV_per_atom": 0, "magnetic_order_without_4f_moments": "none"}, "notes_on_the_results": {"notes": ["A carrier is widely spread in the hybrid. In so small a cell its exchange with itself and the size correction then make its level too deep, so that isn't settled. In our tests such acceptors came out 0.15 to 0.35 eV deeper than measured.", "As the Fermi level rises through the gap, the defect's charge goes from 0 to −1, then −2. (0/−1) isn't settled, and came out 0.12 eV above the valence-band top and 2.51 eV below the conduction-band bottom. (−1/−2) lies 0.67 eV above the valence-band top and 1.96 eV below the conduction-band bottom. No positive state was found to be stable in the gap.", "Counting from the valence-band top, the study from r²SCAN's energies, in the same gap, has (0/−1) not settled; (−1/−2) at 1.07 eV.", "At a charge of −2, it has 3 S at 2.24 to 2.26 Å, where Ho had 6 S at 2.64 to 2.79 Å (of which 3 S are now 3.94 Å away), and lies 1.5 Å off the site. At a charge of −1, with one unpaired electron and 38% of the atoms' spin on one Cu, it has 3 S at 2.22 to 2.26 Å, where Ho had 6 S at 2.64 to 2.79 Å (of which 3 S are now 3.79 to 3.82 Å away), and lies 1.3 Å off the site. At a charge of 0, it has 3 S at 2.22 Å, where Ho had 6 S at 2.64 to 2.79 Å (of which 3 S are now 3.89 Å away), and lies 1.5 Å off the site.", "At a charge of 0 a carrier has a wide orbital, which in so small a cell gains up to 0.10 eV too much by exchange with itself, so it may be bound that much less.", "Where Cu has a partly filled d or f shell, its levels are less sure, since its structures and spins come from semilocal functionals, and a hybrid too can misplace such a shell. No run was made at a positive charge, since the search stops where PBEsol shows no level of the defect's own for more holes, so such a state isn't ruled out.", "HSE06 often makes so wide a gap too narrow, by a few tenths of an eV or, in the widest, by over 2 eV, so levels may lie further from one edge or both than is given, and one just inside the true gap may be missed."], "on_the_method": {"known_error": "This sort of defect wasn't checked systematically, but donors' levels deeper than 0.1 eV were 0.3 eV from measured ones on average, and anion vacancies' 0.5 eV."}}, "run_times": {"this_property": ["Our DFT code, r²SCAN single point (16 atoms, 30 k-points): 13 s on 4 vCPUs (AMD EPYC).", "Our DFT code, HSE06 single point with band energies (16 atoms, 30 k-points, bands at 4 k-points): 3.0 min on 16 vCPUs (AMD EPYC).", "Our DFT code, r²SCAN single point with band energies (16 atoms, 64 k-points, bands at 4 k-points): 20 s on 4 vCPUs (AMD EPYC).", "Our DFT code, r²SCAN DFPT Γ-point phonons, permittivity and Born charges with their ground state (16 atoms, 48 k-points, 384-point k-mesh for the field's response in a reduced basis): 8.2 min on 16 vCPUs (AMD EPYC).", "pydefect, finite-size charge corrections, 25 runs: 2 to 4 s each on 4 vCPUs (AMD EPYC), summing to 61 s.", "Its runs, timed or not, include those on the perfect crystal, and the semilocal search for the defect's structures."]}}